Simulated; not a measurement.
{"formula": "MnSiF6", "space_group": "R-3", "property": "dielectric response", "method": {"name": "r²SCAN+U (U = 1.7 eV on Mn) finite displacements for the vibrations and the Born charges, by forces and Berry phases, and HSE06 perturbation theory for the electronic permittivity, at 0 K, in its magnetic order", "program": "dft", "known_error": "In our tests of this method on magnetic insulators in which HSE06 gave a value, most of them with a U, the electronic permittivity was typically 5% from the measured one (12 crystals, whose mean errors reached 10%), and the static one typically 7% (15, many measured at room temperature, whose mean errors reached 21%)."}, "notes": ["Perturbation theory here doesn't take r²SCAN with spin, so the electronic permittivity is HSE06's, on the same structure.", "The indices and the reflectance, at normal incidence, hold well below the gap and above the vibrations, and the polarisability is by Clausius and Mossotti's relation. A single permittivity is a mean over directions, and the single index and the reflectance follow from the mean electronic permittivity. The principal indices are listed lowest first, and the birefringence is their spread.", "Tensors have x along a and y in the plane of a and b, and a Born tensor is that of the atom at its site's listed position, with a row for each direction of the field.", "The listed frequencies are harmonic, at Γ and transverse, with each degenerate set given once. Stability away from Γ wasn't calculated.", "The remaining notes are on the crystal's structure and ground state.", "In our tests on five chlorides and bromides, the gap in r²SCAN with a U was up to 1.5 eV too narrow. We have tested no fluoride, whose gap may be several eV too narrow.", "r²SCAN+U can choose the wrong magnetic order, or give one to a crystal that really has none."], "caution": "The crystal's structure or ground state is in some doubt; see the notes after the results.", "structure": {"cell": {"a": 4.994, "c": 13.263}, "sites": [["Mn", "3a", 0, 0, 0], ["Si", "3b", 0, 0, 0.5], ["F", "18f", 0.0429, 0.4062, 0.2404]], "relaxed_in": "r²SCAN+U (U = 1.7 eV on Mn)", "starting_structure": "a calculated one, made by putting other elements into a structure from the Materials Project or the Crystallography Open Database and relaxing it with the learned potential PET-OMat"}, "values": {"static_permittivity": 5.32, "electronic_permittivity": 2.01, "ionic_permittivity": 3.31, "refractive_index": 1.42, "principal_refractive_indices": [1.414, 1.414, 1.421], "birefringence": 0.006, "reflectance_below_the_gap": 0.03, "electronic_polarisability_Å3_per_formula_unit": 5.73, "static_permittivity_tensor": [[5.15, 0, 0], [0, 5.15, 0], [0, 0, 5.64]], "electronic_permittivity_tensor": [[2.0, 0, 0], [0, 2.0, 0], [0, 0, 2.02]], "born_charges_e": [{"site": "Mn", "mean": 2.39, "tensor": [[2.37, -0.12, 0], [0.12, 2.37, 0], [0, 0, 2.44]]}, {"site": "Si", "mean": 3.7, "tensor": [[3.66, 0.29, 0], [-0.29, 3.66, 0], [0, 0, 3.77]]}, {"site": "F", "mean": -1.02, "tensor": [[-1.09, -0.3, 0.38], [-0.24, -0.92, 0.28], [0.38, 0.28, -1.04]]}], "infrared_active_frequencies_cm-1": [190, 197, 263, 304, 480, 493, 698, 707], "permittivity_that_each_adds": [0.76, 1.3, 0.2, 0.18, 0.01, 0.11, 0.49, 0.26], "other_optical_frequencies_cm-1": [115, 180, 390, 400, 478, 695], "highest_polar_longitudinal_frequency_cm-1": 846}, "ground_state": {"method": "r²SCAN+U", "program": "dft", "energy_above_hull_meV_per_atom": 0, "magnetic_order": "antiferromagnetic", "kind_of_order_is_decided_in_this_method": false}, "notes_on_the_results": {"notes": ["Of the 3.31 that the ions add to the mean permittivity, 1.30 comes from the vibration at 197 cm⁻¹ (kinetic energy 58% Mn and 40% F), 0.76 from that at 190 cm⁻¹ (55% Mn and 44% F) and 0.49 from that at 698 cm⁻¹ (54% Si and 45% F). The polar vibrations' mean frequency, weighted by what each adds and taken over inverse squares, is 233 cm⁻¹.", "The lowest optical vibration's kinetic energy is 100% F, and the highest one's 58% Si and 42% F.", "The structure's symmetry forbids piezoelectricity.", "For comparison, the crystal was relaxed again and calculated wholly in PBEsol, with a U of 3.9 eV on Mn. Its volume there is 3.7% larger. Its gap on the k-mesh is then 5.58 eV. That gives a mean electronic permittivity of 2.10 and a static one of 5.68, with the lowest vibration at 95 cm⁻¹. That relaxation, and any run in PBEsol with phonons or Berry phases, count in this record's times, but not in its values.", "The remaining notes are on the crystal's structure and ground state.", "The magnetic order is undecided, since the lowest states are too close to rank with confidence.", "The gap depends on the order: in r²SCAN+U and on the same k-points, another state, with a net moment of 5.0 μB per formula unit, has a gap that is 0.37 eV narrower."]}, "run_times": {"this_property": ["r²SCAN+U finite-difference Γ-point phonons with their ground state (16 atoms, 49 k-points, spin-polarised): 49 s on 16 vCPUs (AMD EPYC).", "r²SCAN+U single point with Berry-phase polarisation (16 atoms, 5×5×5 k-mesh, spin-polarised): 13 s on 4 vCPUs (AMD EPYC).", "r²SCAN+U single point with Berry-phase polarisation, 8 runs (16 atoms, 5×5×5 k-mesh, spin-polarised): 14 to 24 s each on 16 vCPUs (AMD EPYC), summing to 2.2 min.", "HSE06 single point (16 atoms, 16 k-points, spin-polarised): 12 s on 16 vCPUs (AMD EPYC).", "HSE06 DFPT permittivity and Born charges with their ground state (16 atoms, 16 k-points, further k-points of its own for the field's response, spin-polarised): 86 s on 16 vCPUs (AMD EPYC).", "PBEsol+U single point (16 atoms, 49 k-points, spin-polarised): 7 s on 4 vCPUs (AMD EPYC).", "PBEsol+U single point (16 atoms, 242 k-points, spin-polarised): 7 s on 16 vCPUs (AMD EPYC).", "PBEsol+U relaxation (16 atoms, 49 k-points, spin-polarised, 8 steps): 15 s on 4 vCPUs (AMD EPYC).", "PBEsol+U single point with band energies, 2 runs (16 atoms, 242 k-points, spin-polarised): 7 s (bands at 20 k-points) and 8 s (bands at 46 k-points) on 16 vCPUs (AMD EPYC).", "PBEsol+U DFPT Γ-point phonons, permittivity and Born charges with their ground state (16 atoms, 49 k-points, further k-points of its own for the field's response, spin-polarised): 30 s on 16 vCPUs (AMD EPYC).", "Together these used 91 vCPU-minutes."]}}